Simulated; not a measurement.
{"formula": "TaRhGa", "space_group": "P-62m", "property": "Bader charges", "method": {"name": "r²SCAN, with Bader's analysis of the density", "program": "our DFT code", "known_error": "In our tests on over 100 crystals, our DFT code's and VASP's mean charges of an element differed by 0.01 e in the median, and by about 0.3 e at most, in perchlorates, where our DFT code's match a calculation with all the electrons."}, "notes": ["Sites are numbered by element in the order of the structure's list, and are given only where an element's atoms differ by 0.05 e or more.", "A Bader charge is not an oxidation state: in a salt it's usually smaller, and in an alloy it also counts how the atoms share the space.", "Our own script averages the atoms' charges, and gives any maximum of the density on a bond between two like atoms of a non-metal or metalloid to those atoms.", "Electrons between the atoms, as in an electride, count as an atom's unless the density has a maximum there.", "The values leave out spin–orbit coupling."], "structure": {"cell": {"a": 7.398, "c": 2.886}, "sites": [["Ta", "3f", 0.3659, 0, 0], ["Rh", "1a", 0, 0, 0], ["Rh", "2d", "1/3", "2/3", 0.5], ["Ga", "3g", 0.7042, 0, 0.5]], "relaxed_in": "r²SCAN", "starting_structure": "a calculated one, made by putting other elements into a structure from the Materials Project or the Crystallography Open Database and relaxing it with the learned potential PET-OMat"}, "values": {"mean_charges_e": {"Ta": 1.16, "Rh": -1.12, "Ga": -0.03}, "charges_of_unlike_sites_e": {"Rh1": -1.02, "Rh2": -1.18}, "mean_basin_volumes_Å3": {"Ta": 14.2, "Rh": 17.7, "Ga": 13.8}}, "ground_state": {"method": "r²SCAN", "program": "our DFT code", "energy_above_hull_meV_per_atom": 27, "magnetic_order": "none"}, "run_times": {"this_property": ["Our DFT code, r²SCAN single point with Bader charges (9 atoms, 833 k-points): 38 s on 4 vCPUs (AMD EPYC)."]}}